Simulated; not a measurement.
{"material": "amorphous Mg₀.₅Nd₀.₅O₀.₉₁N₀.₂₃ on GaSb", "family": "amorphous insulators on silicon, germanium and other cubic channels", "design": {"channel": "GaSb", "host": "Mg", "guest": "Nd", "share": 0.5, "nitrogen": 0.2}, "what": "one periodic stack of amorphous Mg₀.₅Nd₀.₅O₀.₉₁N₀.₂₃ and GaSb(001), with two interfaces", "formula": "Ga48Mg39Nd39N21O78Sb40", "method": "A stack is periodic, with two abrupt interfaces on GaSb(001), and has no native oxide, interlayer, hydrogen or fixed charge. Both of the channel's faces end in Ga. The insulator has just enough extra anions to take the electrons of the faces' cut bonds. The insulator was melted and quenched between the faces by the learned potential PET-MAD, with every mass set to 25 u, under restraints that keep the channel whole, its back bonds free of anions, the anions apart and the film unpolarised. Then r²SCAN relaxed it for up to about eight steps at one k-point, with the channel's inner planes held, and lined up the two sides by the potentials at their atoms. The insulator's edges are medians over 6 cells of the glass alone, which PET-MAD quenched and r²SCAN relaxed. They are from PBE0 with 1/ε∞ of exact exchange, in one snapshot of PET-MAD's zero-point and 300 K vibrations. The channel's edges are HSE06's at r²SCAN's lattice, with the valence edge raised as spin–orbit coupling raises r²SCAN's. The code is our DFT code, but for the channel's lattice and spin–orbit shift and the glass's ε∞, which are VASP's.", "check_against_measurements": {"summary": "This method failed its check, against internal photoemission from one group on 12 channels and photoemission from seven groups on silicon. Between channels, a change in the insulator's conduction edge over the channel's valence edge was 0.68 eV off (root mean square), where 0.5 was allowed and predicting no change gives 0.70. A change of insulator was 0.69 eV off for electrons, against 0.64, and 0.87 for holes, against 0.92. Without silica, both were about twice as far off as predicting no change. Against internal photoemission, the conduction edges of insulators other than silica lay 0.5 eV too low on silicon, on average, and 0.5 eV too high on germanium. Barriers for holes were 0.7 eV too high on average, and Al₂O₃'s and HfO₂'s on silicon 0.9 to 2.3 eV too high. Nine of the alloy channels weren't compared, SiGe among them. The channel's gap, which the barrier for electrons subtracts, is unchecked, as are the density, the permittivity and the bonds.", "properties": {}}, "known_limit": "Where our DFT code holds a lanthanide's 4f shell in the core, it uses pslibrary's PAW files with an added f projector. That projector was set by agreement with VASP, so a repeat in VASP isn't wholly independent.", "caveats": ["The potential feels no long-range field, and it sets where the ions near the interface end up, and so the interface's dipole. Melting eight pairs again in r²SCAN moved their mean barriers by up to 0.7 eV, and the standard errors leave that out.", "A stack has a gap if r²SCAN gives it over 0.3 eV at its one k-point. The others are averaged in, and the mean is unsound if they are the majority.", "The learned potential treated Nd as La. DFT has Nd with its 4f shell in the core, so the edges leave out any 4f levels.", "By our own rule, a cell is partly crystallised if its cations' strongest Bragg peak is over half a perfect crystal's. Glassy ones have 0.15 to 0.4 of it, and some lie between.", "The hybrid's gaps of these glasses can miss those of real films by about 2 eV either way. Silica's is 9.9 eV against a measured 8.9 (Afanas'ev and Stesmans, 2000)."], "this_stack": {"electron_barrier_ev": 1.77, "hole_barrier_ev": 1.177, "r2scan_gap_at_one_k_point_ev": 0.106}, "mean_of_all_stacks": {"electron_barrier_ev": 1.509, "hole_barrier_ev": 1.439, "percent_with_a_gap": 60.0}, "partly_crystallised": false, "strongest_bragg_peak_of_the_cations": 0.156, "mean_atom_of_the_channel_faces": {"bonds_to_insulator_anions": 1.812, "bonds_to_insulator_cations": 0.188, "bonds_along_the_face": 0.125, "share_with_under_four_bonds": 0.125}, "largest_force_left_ev_angstrom": 0.223, "quench_ps": 13.8, "structure_from_learned_potential": {"lattice_angstrom": [[12.272, 0.0, 0.0], [0.0, 12.272, 0.0], [0.0, 0.0, 35.836]], "sites_fractional": [["Ga", 0.9953, 0.9911, 0.4248], ["Ga", 0.323, 0.2977, 0.4332], ["Ga", 0.0413, 0.5108, 0.4261], ["Ga", 0.2369, 0.6854, 0.4366], ["Ga", 0.537, 0.0289, 0.4293], ["Ga", 0.706, 0.2382, 0.4258], ["Ga", 0.4607, 0.4602, 0.4285], ["Ga", 0.798, 0.7944, 0.4346], ["Sb", 0.1435, 0.3635, 0.3866], ["Sb", 0.3826, 0.1282, 0.3882], ["Sb", 0.1391, 0.8653, 0.3903], ["Sb", 0.3752, 0.6184, 0.3843], ["Sb", 0.6158, 0.3811, 0.382], ["Sb", 0.8707, 0.1316, 0.3864], ["Sb", 0.6414, 0.8794, 0.3873], ["Sb", 0.8857, 0.6309, 0.3885], ["Ga", 0.0033, 0.2527, 0.3439], ["Ga", 0.2507, 0.0, 0.3456], ["Ga", 0.0074, 0.7557, 0.3443], ["Ga", 0.2487, 0.4977, 0.3421], ["Ga", 0.498, 0.2476, 0.3417], ["Ga", 0.754, 0.0036, 0.342], ["Ga", 0.5037, 0.7529, 0.3444], ["Ga", 0.7556, 0.5075, 0.3439], ["Sb", 0.125, 0.125, 0.2996], ["Sb", 0.375, 0.375, 0.2996], ["Sb", 0.125, 0.625, 0.2996], ["Sb", 0.375, 0.875, 0.2996], ["Sb", 0.625, 0.125, 0.2996], ["Sb", 0.875, 0.375, 0.2996], ["Sb", 0.625, 0.625, 0.2996], ["Sb", 0.875, 0.875, 0.2996], ["Ga", 0.0, 0.0, 0.2568], ["Ga", 0.25, 0.25, 0.2568], ["Ga", 0.0, 0.5, 0.2568], ["Ga", 0.25, 0.75, 0.2568], ["Ga", 0.5, 0.0, 0.2568], ["Ga", 0.75, 0.25, 0.2568], ["Ga", 0.5, 0.5, 0.2568], ["Ga", 0.75, 0.75, 0.2568], ["Sb", 0.125, 0.375, 0.214], ["Sb", 0.375, 0.125, 0.214], ["Sb", 0.125, 0.875, 0.214], ["Sb", 0.375, 0.625, 0.214], ["Sb", 0.625, 0.375, 0.214], ["Sb", 0.875, 0.125, 0.214], ["Sb", 0.625, 0.875, 0.214], ["Sb", 0.875, 0.625, 0.214], ["Ga", 0.0, 0.25, 0.1712], ["Ga", 0.25, 0.0, 0.1712], ["Ga", 0.0, 0.75, 0.1712], ["Ga", 0.25, 0.5, 0.1712], ["Ga", 0.5, 0.25, 0.1712], ["Ga", 0.75, 0.0, 0.1712], ["Ga", 0.5, 0.75, 0.1712], ["Ga", 0.75, 0.5, 0.1712], ["Sb", 0.125, 0.125, 0.1284], ["Sb", 0.375, 0.375, 0.1284], ["Sb", 0.125, 0.625, 0.1284], ["Sb", 0.375, 0.875, 0.1284], ["Sb", 0.625, 0.125, 0.1284], ["Sb", 0.875, 0.375, 0.1284], ["Sb", 0.625, 0.625, 0.1284], ["Sb", 0.875, 0.875, 0.1284], ["Ga", 0.9947, 0.0017, 0.0848], ["Ga", 0.245, 0.2548, 0.0862], ["Ga", 0.001, 0.4983, 0.0825], ["Ga", 0.2542, 0.7473, 0.0843], ["Ga", 0.4925, 0.0041, 0.0845], ["Ga", 0.7453, 0.2576, 0.0861], ["Ga", 0.5044, 0.4958, 0.0857], ["Ga", 0.7518, 0.7519, 0.0827], ["Sb", 0.1369, 0.3748, 0.037], ["Sb", 0.3663, 0.1401, 0.0399], ["Sb", 0.1265, 0.8783, 0.0416], ["Sb", 0.3887, 0.6203, 0.0397], ["Sb", 0.6386, 0.3916, 0.0411], ["Sb", 0.8588, 0.1277, 0.0428], ["Sb", 0.6361, 0.9019, 0.0418], ["Sb", 0.8749, 0.6212, 0.0358], ["Ga", 0.9976, 0.23, 0.0001], ["Ga", 0.1812, 0.0562, 0.0022], ["Ga", 0.0223, 0.7386, 0.9971], ["Ga", 0.3269, 0.4497, 0.9941], ["Ga", 0.5223, 0.2658, 0.9969], ["Ga", 0.717, 0.0625, 0.9854], ["Ga", 0.5429, 0.7464, 0.0045], ["Ga", 0.7186, 0.5464, 0.9847], ["N", 0.488, 0.9404, 0.8213], ["O", 0.6609, 0.6913, 0.9756], ["N", 0.2874, 0.1486, 0.8249], ["O", 0.724, 0.72, 0.4713], ["Mg", 0.9539, 0.9786, 0.4993], ["O", 0.8497, 0.0921, 0.5194], ["N", 0.7869, 0.4973, 0.8463], ["O", 0.0796, 0.2374, 0.5246], ["O", 0.2306, 0.7321, 0.5499], ["Nd", 0.4615, 0.0048, 0.527], ["N", 0.616, 0.0901, 0.5534], ["O", 0.0098, 0.2749, 0.849], ["Nd", 0.9533, 0.7182, 0.6464], ["Mg", 0.8675, 0.1286, 0.8292], ["O", 0.0428, 0.8816, 0.7579], ["Nd", 0.8701, 0.7752, 0.7485], ["Mg", 0.1243, 0.583, 0.7109], ["O", 0.4741, 0.2127, 0.6348], ["Mg", 0.6637, 0.2628, 0.7699], ["Nd", 0.6586, 0.567, 0.7979], ["Mg", 0.2919, 0.4566, 0.651], ["Nd", 0.8537, 0.456, 0.7238], ["O", 0.9456, 0.0526, 0.8719], ["Mg", 0.3824, 0.881, 0.6966], ["Nd", 0.4502, 0.4494, 0.7342], ["Mg", 0.9324, 0.7213, 0.5485], ["Mg", 0.2582, 0.6744, 0.6623], ["Nd", 0.3299, 0.0137, 0.7763], ["O", 0.7353, 0.0364, 0.8454], ["Nd", 0.9371, 0.246, 0.4859], ["Nd", 0.5457, 0.7638, 0.9053], ["Mg", 0.7642, 0.3077, 0.9492], ["Mg", 0.4272, 0.2965, 0.5898], ["O", 0.5815, 0.3859, 0.7937], ["N", 0.9861, 0.9251, 0.6534], ["Nd", 0.607, 0.9744, 0.7314], ["Nd", 0.8539, 0.4866, 0.5773], ["Mg", 0.1739, 0.7932, 0.7648], ["Nd", 0.2407, 0.0741, 0.5908], ["Nd", 0.3, 0.6924, 0.9501], ["Nd", 0.6118, 0.389, 0.6454], ["Mg", 0.5278, 0.4847, 0.5181], ["O", 0.1259, 0.3369, 0.9159], ["O", 0.1214, 0.6417, 0.7625], ["Mg", 0.9957, 0.9481, 0.5932], ["Mg", 0.8808, 0.2309, 0.7627], ["Mg", 0.3169, 0.3389, 0.5207], ["O", 0.1126, 0.7162, 0.6781], ["Nd", 0.2989, 0.1686, 0.688], ["O", 0.5802, 0.6984, 0.8389], ["O", 0.9169, 0.579, 0.5208], ["O", 0.2813, 0.4047, 0.8588], ["O", 0.9403, 0.8186, 0.96], ["N", 0.3074, 0.5554, 0.7004], ["N", 0.7038, 0.4659, 0.94], ["Nd", 0.3687, 0.0047, 0.8698], ["Mg", 0.2274, 0.7687, 0.8613], ["O", 0.5113, 0.789, 0.7047], ["Nd", 0.4525, 0.0041, 0.9656], ["Nd", 0.7859, 0.527, 0.4777], ["Mg", 0.7803, 0.8119, 0.9491], ["Nd", 0.6313, 0.6725, 0.6728], ["Nd", 0.9971, 0.1999, 0.9094], ["Mg", 0.1222, 0.3849, 0.8646], ["O", 0.0717, 0.7659, 0.8721], ["O", 0.7572, 0.3178, 0.466], ["Nd", 0.631, 0.6675, 0.5697], ["O", 0.4433, 0.5992, 0.5423], ["Nd", 0.416, 0.2909, 0.8248], ["Mg", 0.5328, 0.4676, 0.9326], ["N", 0.6038, 0.1594, 0.9686], ["N", 0.7074, 0.0343, 0.6823], ["Nd", 0.6513, 0.2428, 0.5174], ["O", 0.1656, 0.9012, 0.5968], ["O", 0.4937, 0.4032, 0.8829], ["O", 0.8916, 0.9034, 0.4518], ["Nd", 0.7143, 0.8487, 0.832], ["Mg", 0.7911, 0.1803, 0.6818], ["Mg", 0.3858, 0.5269, 0.8744], ["Nd", 0.8646, 0.1867, 0.5859], ["N", 0.7981, 0.7619, 0.6813], ["Nd", 0.2256, 0.5307, 0.7978], ["O", 0.4129, 0.0292, 0.7115], ["Mg", 0.1769, 0.1294, 0.4974], ["O", 0.5397, 0.9746, 0.9116], ["Nd", 0.9502, 0.6331, 0.84], ["Mg", 0.9442, 0.9764, 0.9698], ["O", 0.7897, 0.2596, 0.8094], ["Mg", 0.1529, 0.8852, 0.6523], ["Nd", 0.6791, 0.3402, 0.8606], ["N", 0.1258, 0.6035, 0.4552], ["Nd", 0.3193, 0.3022, 0.9191], ["O", 0.7075, 0.8472, 0.7681], ["O", 0.4149, 0.9839, 0.5912], ["O", 0.2558, 0.4932, 0.9499], ["O", 0.96, 0.1963, 0.68], ["Nd", 0.7559, 0.9337, 0.5469], ["Mg", 0.0333, 0.3451, 0.6617], ["N", 0.1962, 0.4823, 0.5369], ["O", 0.3339, 0.8191, 0.899], ["Mg", 0.5892, 0.0737, 0.8238], ["O", 0.3021, 0.3642, 0.7747], ["O", 0.8229, 0.3194, 0.5422], ["Mg", 0.816, 0.9302, 0.6577], ["O", 0.0643, 0.4846, 0.8286], ["O", 0.3382, 0.7124, 0.4738], ["O", 0.4513, 0.6036, 0.9184], ["Nd", 0.1288, 0.3382, 0.5762], ["O", 0.7059, 0.5354, 0.6175], ["Nd", 0.5213, 0.7448, 0.4768], ["O", 0.7592, 0.2081, 0.9042], ["O", 0.7388, 0.7399, 0.9015], ["Mg", 0.6021, 0.1293, 0.9095], ["N", 0.0636, 0.1042, 0.9738], ["O", 0.9628, 0.3557, 0.61], ["O", 0.4955, 0.936, 0.467], ["O", 0.0412, 0.1127, 0.5952], ["O", 0.3041, 0.8239, 0.6548], ["Nd", 0.3618, 0.8041, 0.5932], ["O", 0.9231, 0.3061, 0.9613], ["Mg", 0.0645, 0.5235, 0.501], ["N", 0.2327, 0.8709, 0.8162], ["O", 0.4574, 0.809, 0.9669], ["O", 0.2636, 0.5887, 0.6169], ["O", 0.2937, 0.2472, 0.5667], ["O", 0.0058, 0.4877, 0.6891], ["O", 0.1945, 0.3258, 0.6505], ["O", 0.969, 0.4337, 0.4653], ["N", 0.9796, 0.8781, 0.5413], ["Nd", 0.5984, 0.0795, 0.6232], ["O", 0.6816, 0.5149, 0.5312], ["O", 0.3512, 0.1158, 0.9282], ["O", 0.4314, 0.428, 0.6213], ["O", 0.0009, 0.6255, 0.5898], ["Mg", 0.015, 0.7297, 0.9206], ["O", 0.7285, 0.2369, 0.6329], ["O", 0.0473, 0.0703, 0.4666], ["O", 0.1868, 0.0514, 0.6611], ["N", 0.7902, 0.9854, 0.9485], ["O", 0.5497, 0.8312, 0.5369], ["O", 0.8049, 0.9985, 0.6029], ["Nd", 0.0353, 0.9197, 0.8277], ["O", 0.5002, 0.6832, 0.6166], ["N", 0.435, 0.3658, 0.9695], ["Nd", 0.422, 0.7675, 0.807], ["Mg", 0.408, 0.5604, 0.5947], ["O", 0.5754, 0.1335, 0.7735], ["O", 0.6147, 0.1433, 0.4527], ["O", 0.2426, 0.0096, 0.5287], ["O", 0.4549, 0.6035, 0.7687], ["O", 0.4804, 0.3422, 0.5357], ["Mg", 0.1567, 0.6103, 0.5769], ["O", 0.2855, 0.2395, 0.4787], ["O", 0.9452, 0.5874, 0.9092], ["Mg", 0.2942, 0.6204, 0.5171], ["O", 0.9631, 0.1079, 0.7827], ["Mg", 0.7829, 0.5733, 0.9011], ["O", 0.8215, 0.5945, 0.7655], ["Mg", 0.8016, 0.0427, 0.8957], ["Mg", 0.3972, 0.6857, 0.7251], ["Nd", 0.0355, 0.0347, 0.7251], ["O", 0.3109, 0.6376, 0.8438], ["Mg", 0.1489, 0.8687, 0.5419], ["O", 0.5371, 0.1789, 0.8621], ["Mg", 0.9178, 0.3843, 0.8202], ["O", 0.9646, 0.3617, 0.7671], ["O", 0.319, 0.8162, 0.7433], ["Nd", 0.0571, 0.4885, 0.9528], ["N", 0.6164, 0.4884, 0.7013], ["O", 0.5352, 0.5306, 0.4663], ["Mg", 0.0337, 0.0904, 0.6477], ["N", 0.194, 0.1245, 0.7417], ["N", 0.8923, 0.8003, 0.8162], ["N", 0.1132, 0.6704, 0.9628], ["O", 0.7685, 0.272, 0.7275], ["Nd", 0.1426, 0.2391, 0.79], ["O", 0.7901, 0.7525, 0.5729]]}, "structure_after_r2scan": {"lattice_angstrom": [[12.272, 0.0, 0.0], [0.0, 12.272, 0.0], [0.0, 0.0, 35.836]], "sites_fractional": [["Ga", 0.9902, 0.9923, 0.428], ["Ga", 0.3225, 0.298, 0.4367], ["Ga", 0.0332, 0.5042, 0.4291], ["Ga", 0.2422, 0.6691, 0.442], ["Ga", 0.5379, 0.0206, 0.4331], ["Ga", 0.7022, 0.2373, 0.4291], ["Ga", 0.4652, 0.4603, 0.4323], ["Ga", 0.7984, 0.7873, 0.4357], ["Sb", 0.1439, 0.3626, 0.3873], ["Sb", 0.3827, 0.1257, 0.3902], ["Sb", 0.1348, 0.8682, 0.3917], ["Sb", 0.3767, 0.6156, 0.3859], ["Sb", 0.6148, 0.3787, 0.3832], ["Sb", 0.8686, 0.1333, 0.3882], ["Sb", 0.6424, 0.8778, 0.3875], ["Sb", 0.8858, 0.6284, 0.3885], ["Ga", 0.0027, 0.2526, 0.3449], ["Ga", 0.2505, 0.9995, 0.3467], ["Ga", 0.008, 0.7556, 0.3452], ["Ga", 0.2485, 0.4977, 0.3429], ["Ga", 0.4963, 0.2456, 0.3428], ["Ga", 0.7548, 0.0045, 0.343], ["Ga", 0.5034, 0.7527, 0.3456], ["Ga", 0.7542, 0.5049, 0.3449], ["Sb", 0.125, 0.125, 0.2996], ["Sb", 0.375, 0.375, 0.2996], ["Sb", 0.125, 0.625, 0.2996], ["Sb", 0.375, 0.875, 0.2996], ["Sb", 0.625, 0.125, 0.2996], ["Sb", 0.875, 0.375, 0.2996], ["Sb", 0.625, 0.625, 0.2996], ["Sb", 0.875, 0.875, 0.2996], ["Ga", 0.0, 0.0, 0.2568], ["Ga", 0.25, 0.25, 0.2568], ["Ga", 0.0, 0.5, 0.2568], ["Ga", 0.25, 0.75, 0.2568], ["Ga", 0.5, 0.0, 0.2568], ["Ga", 0.75, 0.25, 0.2568], ["Ga", 0.5, 0.5, 0.2568], ["Ga", 0.75, 0.75, 0.2568], ["Sb", 0.125, 0.375, 0.214], ["Sb", 0.375, 0.125, 0.214], ["Sb", 0.125, 0.875, 0.214], ["Sb", 0.375, 0.625, 0.214], ["Sb", 0.625, 0.375, 0.214], ["Sb", 0.875, 0.125, 0.214], ["Sb", 0.625, 0.875, 0.214], ["Sb", 0.875, 0.625, 0.214], ["Ga", 0.0, 0.25, 0.1712], ["Ga", 0.25, 0.0, 0.1712], ["Ga", 0.0, 0.75, 0.1712], ["Ga", 0.25, 0.5, 0.1712], ["Ga", 0.5, 0.25, 0.1712], ["Ga", 0.75, 0.0, 0.1712], ["Ga", 0.5, 0.75, 0.1712], ["Ga", 0.75, 0.5, 0.1712], ["Sb", 0.125, 0.125, 0.1284], ["Sb", 0.375, 0.375, 0.1284], ["Sb", 0.125, 0.625, 0.1284], ["Sb", 0.375, 0.875, 0.1284], ["Sb", 0.625, 0.125, 0.1284], ["Sb", 0.875, 0.375, 0.1284], ["Sb", 0.625, 0.625, 0.1284], ["Sb", 0.875, 0.875, 0.1284], ["Ga", 0.9921, 0.0038, 0.0848], ["Ga", 0.2457, 0.2538, 0.0856], ["Ga", 0.9991, 0.499, 0.0824], ["Ga", 0.2541, 0.7469, 0.0838], ["Ga", 0.4917, 0.0038, 0.0844], ["Ga", 0.7442, 0.2584, 0.0862], ["Ga", 0.5036, 0.495, 0.0855], ["Ga", 0.7515, 0.7522, 0.083], ["Sb", 0.1332, 0.373, 0.0371], ["Sb", 0.3641, 0.134, 0.0395], ["Sb", 0.1201, 0.8743, 0.0418], ["Sb", 0.3829, 0.615, 0.0396], ["Sb", 0.6286, 0.3811, 0.04], ["Sb", 0.8523, 0.1248, 0.0425], ["Sb", 0.633, 0.8988, 0.042], ["Sb", 0.8682, 0.6172, 0.0372], ["Ga", 0.9946, 0.2297, 0.0018], ["Ga", 0.1729, 0.0518, 0.002], ["Ga", 0.0163, 0.7309, 0.9985], ["Ga", 0.318, 0.4458, 0.9923], ["Ga", 0.5108, 0.2522, 0.9947], ["Ga", 0.703, 0.0533, 0.9848], ["Ga", 0.5323, 0.7442, 0.0056], ["Ga", 0.7054, 0.539, 0.9869], ["N", 0.4686, 0.9385, 0.8218], ["O", 0.6532, 0.6851, 0.9797], ["N", 0.2842, 0.1441, 0.8267], ["O", 0.7227, 0.7052, 0.4697], ["Mg", 0.9508, 0.9703, 0.5028], ["O", 0.8461, 0.0816, 0.5243], ["N", 0.7779, 0.4958, 0.8488], ["O", 0.0704, 0.239, 0.5265], ["O", 0.2326, 0.7238, 0.5549], ["Nd", 0.4589, 0.9822, 0.5311], ["N", 0.6022, 0.0822, 0.555], ["O", 0.9993, 0.2706, 0.8509], ["Nd", 0.9397, 0.7227, 0.6472], ["Mg", 0.8927, 0.1522, 0.8339], ["O", 0.0271, 0.8806, 0.7604], ["Nd", 0.852, 0.7786, 0.752], ["Mg", 0.098, 0.5761, 0.7146], ["O", 0.4216, 0.1711, 0.6336], ["Mg", 0.6573, 0.2594, 0.7728], ["Nd", 0.6475, 0.5628, 0.8029], ["Mg", 0.285, 0.4468, 0.655], ["Nd", 0.8323, 0.4598, 0.7267], ["O", 0.9488, 0.0477, 0.8729], ["Mg", 0.3739, 0.8773, 0.7005], ["Nd", 0.4426, 0.4503, 0.7375], ["Mg", 0.9306, 0.7162, 0.5519], ["Mg", 0.242, 0.6626, 0.6674], ["Nd", 0.322, 0.0098, 0.778], ["O", 0.7031, 0.0237, 0.8586], ["Nd", 0.9236, 0.2371, 0.4914], ["Nd", 0.5327, 0.7605, 0.9043], ["Mg", 0.7704, 0.3124, 0.9485], ["Mg", 0.4171, 0.2846, 0.593], ["O", 0.5754, 0.3805, 0.7992], ["N", 0.9775, 0.9189, 0.6512], ["Nd", 0.594, 0.9767, 0.7331], ["Nd", 0.8525, 0.4796, 0.5799], ["Mg", 0.1604, 0.7909, 0.7673], ["Nd", 0.2609, 0.0665, 0.5971], ["Nd", 0.2965, 0.689, 0.95], ["Nd", 0.6138, 0.3986, 0.6471], ["Mg", 0.529, 0.479, 0.5232], ["O", 0.1235, 0.3293, 0.9167], ["O", 0.1119, 0.6381, 0.7654], ["Mg", 0.0111, 0.9456, 0.593], ["Mg", 0.8761, 0.2369, 0.7641], ["Mg", 0.3077, 0.339, 0.5249], ["O", 0.0956, 0.7048, 0.6806], ["Nd", 0.2932, 0.1617, 0.6889], ["O", 0.5682, 0.702, 0.8403], ["O", 0.915, 0.5697, 0.5241], ["O", 0.273, 0.397, 0.8588], ["O", 0.9303, 0.8106, 0.9625], ["N", 0.3022, 0.5465, 0.7043], ["N", 0.6937, 0.4611, 0.9415], ["Nd", 0.3453, 0.9938, 0.8688], ["Mg", 0.2127, 0.7604, 0.8623], ["O", 0.5046, 0.7871, 0.709], ["Nd", 0.4382, 0.0015, 0.9625], ["Nd", 0.7824, 0.5177, 0.4827], ["Mg", 0.769, 0.8039, 0.9511], ["Nd", 0.6235, 0.6736, 0.6778], ["Nd", 0.992, 0.1979, 0.913], ["Mg", 0.115, 0.3786, 0.8656], ["O", 0.058, 0.7596, 0.8734], ["O", 0.7478, 0.3166, 0.4697], ["Nd", 0.6317, 0.6643, 0.5746], ["O", 0.447, 0.5922, 0.5488], ["Nd", 0.4116, 0.2905, 0.8274], ["Mg", 0.5236, 0.4616, 0.9332], ["N", 0.5886, 0.1429, 0.9658], ["N", 0.6918, 0.0337, 0.6833], ["Nd", 0.6397, 0.2334, 0.5206], ["O", 0.1732, 0.8979, 0.5999], ["O", 0.4797, 0.3958, 0.8841], ["O", 0.8895, 0.898, 0.4532], ["Nd", 0.7015, 0.8471, 0.8339], ["Mg", 0.7768, 0.1784, 0.6844], ["Mg", 0.3724, 0.5214, 0.8764], ["Nd", 0.8571, 0.1807, 0.5894], ["N", 0.79, 0.7612, 0.6853], ["Nd", 0.2159, 0.5252, 0.7995], ["O", 0.4045, 0.0249, 0.7154], ["Mg", 0.1744, 0.1304, 0.503], ["O", 0.5166, 0.9581, 0.9096], ["Nd", 0.9385, 0.6295, 0.8428], ["Mg", 0.9359, 0.9687, 0.9719], ["O", 0.7834, 0.2547, 0.8124], ["Mg", 0.1443, 0.879, 0.6549], ["Nd", 0.6762, 0.3306, 0.8618], ["N", 0.1233, 0.5933, 0.4574], ["Nd", 0.3159, 0.294, 0.9178], ["O", 0.7004, 0.8667, 0.7711], ["O", 0.4189, 0.9583, 0.5945], ["O", 0.2517, 0.4899, 0.9475], ["O", 0.9494, 0.1834, 0.6831], ["Nd", 0.7474, 0.932, 0.5513], ["Mg", 0.0202, 0.338, 0.6648], ["N", 0.1946, 0.4739, 0.5416], ["O", 0.3171, 0.8098, 0.9007], ["Mg", 0.5754, 0.0674, 0.8255], ["O", 0.2994, 0.3629, 0.7777], ["O", 0.8122, 0.308, 0.5448], ["Mg", 0.8051, 0.9308, 0.6589], ["O", 0.0572, 0.4841, 0.8316], ["O", 0.3433, 0.6948, 0.4783], ["O", 0.4439, 0.5999, 0.9191], ["Nd", 0.1201, 0.3223, 0.5802], ["O", 0.712, 0.5351, 0.6203], ["Nd", 0.5291, 0.7356, 0.4811], ["O", 0.7841, 0.212, 0.9045], ["O", 0.7222, 0.7338, 0.9044], ["Mg", 0.6028, 0.0958, 0.903], ["N", 0.0524, 0.0996, 0.9749], ["O", 0.9521, 0.345, 0.6122], ["O", 0.4978, 0.923, 0.4691], ["O", 0.0384, 0.1127, 0.5972], ["O", 0.2926, 0.8113, 0.6612], ["Nd", 0.3517, 0.7889, 0.6011], ["O", 0.9264, 0.3138, 0.9634], ["Mg", 0.0632, 0.5106, 0.5046], ["N", 0.2205, 0.8704, 0.8196], ["O", 0.4457, 0.8067, 0.9684], ["O", 0.2647, 0.583, 0.621], ["O", 0.2835, 0.2383, 0.5687], ["O", 0.9863, 0.4768, 0.6924], ["O", 0.1833, 0.3197, 0.6524], ["O", 0.9623, 0.4259, 0.4673], ["N", 0.989, 0.8692, 0.5433], ["Nd", 0.5895, 0.0764, 0.6251], ["O", 0.6819, 0.5158, 0.5365], ["O", 0.3296, 0.1073, 0.9271], ["O", 0.4321, 0.413, 0.626], ["O", 0.9946, 0.617, 0.5936], ["Mg", 0.0073, 0.723, 0.9228], ["O", 0.7098, 0.2356, 0.6349], ["O", 0.038, 0.0704, 0.4702], ["O", 0.1816, 0.0447, 0.6632], ["N", 0.7833, 0.9778, 0.9495], ["O", 0.5658, 0.8192, 0.5376], ["O", 0.7776, 0.0042, 0.6068], ["Nd", 0.0217, 0.9105, 0.8294], ["O", 0.5033, 0.6755, 0.6221], ["N", 0.4256, 0.3581, 0.9691], ["Nd", 0.4068, 0.7635, 0.8088], ["Mg", 0.4113, 0.5513, 0.6009], ["O", 0.5715, 0.1286, 0.7752], ["O", 0.6129, 0.1384, 0.4548], ["O", 0.2506, 0.0089, 0.5327], ["O", 0.4489, 0.6018, 0.772], ["O", 0.4793, 0.3351, 0.5397], ["Mg", 0.1523, 0.6004, 0.5812], ["O", 0.2792, 0.2431, 0.4813], ["O", 0.9372, 0.5802, 0.9112], ["Mg", 0.2993, 0.6115, 0.5237], ["O", 0.9659, 0.1182, 0.7844], ["Mg", 0.7717, 0.5689, 0.9033], ["O", 0.7973, 0.6013, 0.7669], ["Mg", 0.8093, 0.0333, 0.8976], ["Mg", 0.3889, 0.6814, 0.7278], ["Nd", 0.0304, 0.0409, 0.7296], ["O", 0.2992, 0.6314, 0.8445], ["Mg", 0.1586, 0.8643, 0.5443], ["O", 0.5367, 0.1816, 0.8624], ["Mg", 0.9113, 0.3883, 0.8224], ["O", 0.9451, 0.3742, 0.7695], ["O", 0.311, 0.811, 0.7479], ["Nd", 0.0557, 0.4823, 0.9518], ["N", 0.6108, 0.4872, 0.7037], ["O", 0.5399, 0.526, 0.4708], ["Mg", 0.0283, 0.0828, 0.6495], ["N", 0.1894, 0.1222, 0.7442], ["N", 0.8755, 0.7948, 0.8205], ["N", 0.1096, 0.6651, 0.9646], ["O", 0.7596, 0.273, 0.7296], ["Nd", 0.15, 0.232, 0.7922], ["O", 0.7897, 0.755, 0.5768]]}, "definitions": "The barrier for holes is the channel's valence edge less the insulator's, and that for electrons is the insulator's conduction edge less the channel's. By our own rule, the glass's valence edge passes over one filled level for every 20 anions, which in oxides usually puts it 0.2 to 0.7 eV under the highest, and with nitrogen can put it further. Its conduction edge passes over up to as many empty levels that are spread over fewer than ten atoms.", "run_times": ["r²SCAN and HSE06 on the channel's crystal in our DFT code (8 atoms): 64 s on 16 vCPUs (AMD EPYC).", "melt, quench and vibrations of the glass with PET-MAD, 6 runs (111 atoms): 1,107 to 4,014 s each on 4 vCPUs (AMD EPYC, Intel Xeon).", "r²SCAN relaxation of the glass in our DFT code, 6 runs (111 atoms): 157 to 807 s each on 16 vCPUs (AMD EPYC, Intel Xeon).", "levels of the glass in our DFT code, once with HSE06 and twice with dielectric-dependent PBE0, 6 runs (111 atoms): 294 to 798 s each on 16 vCPUs (AMD EPYC, Intel Xeon).", "melt and quench of the insulator on the channel with PET-MAD, 10 runs (265 atoms): 499 to 1,721 s each on 16 vCPUs (AMD EPYC, Intel Xeon).", "r²SCAN relaxation of the stack in our DFT code, 10 runs (265 atoms): 516 to 1,469 s each on 16 vCPUs (AMD EPYC, Intel Xeon)."]}